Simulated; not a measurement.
{"title": "Si₂H₅* → SiH(SiH₃)* + H*, at the two atoms of one dimer (Si–Si₂H₅ and Si–H) on Si₀.₅Ge₀.₅(001)-2×1, strained to the lattice of Si (−2.0%)", "sort": "decomposition of an adsorbed fragment", "process": "epitaxy on Si₀.₅Ge₀.₅ from the vapour, or its doping, pretreatment or contamination", "equation": "Si₂H₅* → SiH(SiH₃)* + H*", "surface": "Si₀.₅Ge₀.₅(001)-2×1, strained to the lattice of Si (−2.0%): rows of dimers, eight to a cell. It is clean but for the reacting site. The site is the two atoms of one dimer (Si and Si), of which the first bears Si₂H₅ and the second H. In the equation, * marks a group on the surface.", "series": [{"series": "decomposition of an adsorbed fragment, as the reaction changes (crystal: Si₀.₅Ge₀.₅; face: (001)-2×1; cover of the other sites: none; site: the two atoms of one dimer; other atom's group: H; strain: that of growth on Si)", "what_changes": "the reaction", "here": "Si₂H₅* → SiH(SiH₃)* + H*, at the two atoms of one dimer (Si–Si₂H₅ and Si–H)"}, {"series": "decomposition of an adsorbed fragment, as the crystal changes (reaction: Si₂H₅* → SiH(SiH₃)* + H*; face: (001)-2×1; cover of the other sites: none; other atom's group: H; strain: that of growth on Si; at the two atoms of one dimer (Si–Si₂H₅ and Si–H))", "what_changes": "the crystal", "here": "Si₀.₅Ge₀.₅"}], "method": {"slab": "The slab has 7 atomic layers, and was built, before its strain, at the weighted mean of the r²SCAN+rVV10 lattice constants of Si and Ge. Its atoms are in one fixed random arrangement, apart from the site's, and other arrangements would give other values. Its lowest two layers are held, as is the underside's ending of H. The top's reconstruction and cover were chosen, and weren't tested against others. For this record DFT relaxed all but the 64 held atoms of the slab's 152 (Ge₅₅Si₅₉H₃₈), in a periodic cell of 15.37 by 15.37 Å at 90° (2.36 nm²) that is 27.5 Å high.", "dft": "Plane-wave PAW DFT in our DFT code, with a cutoff of 510 eV (around which the plane waves fade out), the single k-point (0.25, 0.25), Gaussian smearing of 0.02 eV and a dipole correction. Structures were converged on r²SCAN+rVV10's own forces, to 0.03 eV/Å unless a doubt says otherwise, by our optimiser, in which a learned potential only chooses the next point. Each energy is then a single point with a search for lower electronic states, magnetic ones included. The values in HSE06-D3(BJ), rev-vdW-DF2 and RPBE are such single points on r²SCAN+rVV10's structures, and not those methods' own minima or saddles. RPBE has no dispersion term, so can put a state that dispersion binds, as it does a large adsorbed molecule, far too high.", "search": "Paths were searched with the potential PET-MAD (PET-MAD-S 1.6, learned from r²SCAN without spin), with D3(BJ) added. From 13 choices of reacting atoms it relaxed 146 poses with the bonds half made, tried to climb from 24 of them to saddles, and drove the bonds from 10 other starts, and found 9 paths, repeats included. The choices were of these sorts: the group's H moves to a surface Ge atom that is two bonds from its site, and its Si atom bonds to a surface Si atom that is bonded to its site; the group's H moves to a surface Ge atom that is two bonds from its site, and its Si atom bonds to a surface Si atom that is two bonds from its site; the group's H moves to a surface Ge atom that is two bonds from its site, and its Si atom bonds to a surface Si atom that is three or more bonds from its site; the group's H moves to a surface Si atom that is two bonds from its site, and its Si atom bonds to a surface Si atom that is bonded to its site; the group's H moves to a surface Si atom that is two bonds from its site, and its Si atom bonds to a surface Ge atom that is two bonds from its site; the group's H moves to a surface Si atom that is two bonds from its site, and its Si atom bonds to a surface Si atom that is three or more bonds from its site; the group's H moves to a surface Si atom that is three or more bonds from its site, and its Si atom bonds to a surface Si atom that is bonded to its site; the group's H moves to a surface Si atom that is three or more bonds from its site, and its Si atom bonds to a surface Ge atom that is two bonds from its site; and 2 more. 3 of the lowest paths were then tried in DFT. The record gives one that runs downhill from the gas if there is one, and otherwise the lowest, preferring those without side reactions. Each saddle has a negative curvature in DFT, and was followed down on both sides. A lower path, or another reaction altogether, may exist.", "zero_point_terms": "They are harmonic, from the vibrations of 16 atoms at and around the reacting bonds, with all the others held. Each is for r²SCAN+rVV10's own states, and needn't suit a method whose value is between others. ", "warnings": "The optimiser's points go through the program's interface for dynamics, which can warn of a trajectory's energy whenever the search jumps to an unrelated structure. A real change of electronic state at a given structure shows against its single point, and is then listed as a doubt."}, "known_errors": ["This sort of step missed our check against measurements. Against a barrier that we estimated from the measured lifetime of SiH₃ on Si(001) and an assumed prefactor, with zero-point terms added and the lowest of our mechanisms, r²SCAN+rVV10 was 0.34 eV too low (36% of its size). On the same structures the error was 0.34 eV (37%) in HSE06-D3(BJ), 0.53 eV (56%) in rev-vdW-DF2, 0.40 eV (43%) in RPBE.", "In 94 random steps of this kind, a second search with two to four times the tries found a path more than 0.1 eV lower, or one with no barrier, in 6, where barriers averaged 1.0 eV. Six slower ones hadn't ended, and neither search can find a mechanism that wasn't among its routes.", "On our structures, mostly of non-metals, VASP's single points repeated 133 of r²SCAN+rVV10's barriers to 0.008 eV on average (1% of their mean size), and 159 reaction energies to 0.012 eV (1%). A finer k-mesh moved such values by under 0.01 eV on average (under 1%), and by 0.17 eV at most.", "Energies are electronic ones, extrapolated to no smearing, with no zero-point, thermal or entropy terms and no spin–orbit coupling. They hold for this slab and coverage, and the slab's size wasn't varied for this case."], "doubts": ["Some of these results are doubtful; see the notes after them."], "reacting_bonds": {"site_and_mechanism": "the group's H moves to a surface Si atom that is three or more bonds from its site", "bonds_to_form": ["H151–Si10"], "bonds_to_break": ["Si146–H151"]}, "outcome": "One saddle was found on the path.", "values": [{"quantity": "barrier", "definition": "The energy of the saddle less that of the surface before the step. The path itself starts 0.18 eV above the latter, and no barrier between those two was calculated.", "eV": {"r²SCAN+rVV10": 1.08, "HSE06-D3(BJ)": 1.15, "rev-vdW-DF2": 1.05, "RPBE": 1.32}, "agreement": "The slab's 3 methods with dispersion span 0.10 eV, or 9% of r²SCAN+rVV10's value.", "zero_point_term_to_add_eV": {"r²SCAN+rVV10": -0.08}}, {"quantity": "reverse barrier", "definition": "The energy of the saddle less that of the path's end.", "eV": {"r²SCAN+rVV10": 0.77, "HSE06-D3(BJ)": 0.72, "rev-vdW-DF2": 0.61, "RPBE": 0.88}, "agreement": "The slab's 3 methods with dispersion span 0.16 eV, or 21% of r²SCAN+rVV10's value.", "zero_point_term_to_add_eV": {"r²SCAN+rVV10": -0.11}}, {"quantity": "reaction energy", "definition": "The energy of the path's end less that of the surface before the step. It's negative where the step releases energy. The product is the minimum in which this path ends, and may not be the lowest.", "eV": {"r²SCAN+rVV10": 0.31, "HSE06-D3(BJ)": 0.43, "rev-vdW-DF2": 0.44, "RPBE": 0.44}, "agreement": "The slab's 3 methods with dispersion agree on the sign, and span 0.13 eV, or 42% of r²SCAN+rVV10's value. RPBE, without dispersion, has the same sign as r²SCAN+rVV10.", "zero_point_term_to_add_eV": {"r²SCAN+rVV10": 0.03}}, {"quantity": "reaction energy to the lowest product found", "definition": "The same equation's energy, to the lowest product of a separate search over sites and conformers, which was built by rule and relaxed by DFT. No path to that product was calculated. This case's series take this value. Its route or site, before it relaxed: the group's Si atom bridges to a Si atom of the next dimer along the row, and what it loses takes that dimer's other atom. In it Si15 is bonded to Si27, Si31, Si146 and Ge16; Ge16 is bonded to H151, Ge28, Ge32 and Si15; Si146 is bonded to H152, Si147, Si15 and Si11; H151 is bonded to Ge16.", "eV": {"r²SCAN+rVV10": -0.56, "HSE06-D3(BJ)": -0.54, "rev-vdW-DF2": -0.38, "RPBE": -0.4}, "agreement": "The slab's 3 methods with dispersion agree on the sign, and span 0.18 eV, or 32% of r²SCAN+rVV10's value. RPBE, without dispersion, has the same sign as r²SCAN+rVV10."}], "rate_constants": {"about": "log₁₀ of rates in s⁻¹ over one saddle at one site, by harmonic transition-state theory. Each takes its method's energies, and r²SCAN+rVV10's quantum vibrations of the atoms that the zero-point terms cover, with those under 50 cm⁻¹ raised to that. The spread is that of the methods with dispersion. It isn't the whole error, since tunnelling, other paths, anharmonic motion and the other atoms' entropy are left out. None is given where a barrier is too low for the theory, or from a molecule that the method binds by under 3kT. They haven't been checked against measurements, and aren't rates of growth or etching.", "tables": [{"of": "From the surface before the step over the saddle.", "rates": [{"celsius": 400, "log10_per_second": {"r²SCAN+rVV10": 4.5, "HSE06-D3(BJ)": 4.0, "rev-vdW-DF2": 4.8, "RPBE": 2.7}, "spread_in_decades": 0.8}, {"celsius": 600, "log10_per_second": {"r²SCAN+rVV10": 6.3, "HSE06-D3(BJ)": 5.9, "rev-vdW-DF2": 6.4, "RPBE": 4.9}, "spread_in_decades": 0.5}, {"celsius": 800, "log10_per_second": {"r²SCAN+rVV10": 7.4, "HSE06-D3(BJ)": 7.0, "rev-vdW-DF2": 7.5, "RPBE": 6.3}, "spread_in_decades": 0.5}, {"celsius": 1000, "log10_per_second": {"r²SCAN+rVV10": 8.1, "HSE06-D3(BJ)": 7.8, "rev-vdW-DF2": 8.3, "RPBE": 7.2}, "spread_in_decades": 0.5}]}, {"of": "Backwards from the path's end over the saddle. ", "rates": [{"celsius": 400, "log10_per_second": {"r²SCAN+rVV10": 7.5, "HSE06-D3(BJ)": 7.8, "rev-vdW-DF2": 8.7, "RPBE": 6.7}, "spread_in_decades": 1.2}, {"celsius": 600, "log10_per_second": {"r²SCAN+rVV10": 8.6, "HSE06-D3(BJ)": 8.9, "rev-vdW-DF2": 9.6, "RPBE": 8.0}, "spread_in_decades": 1.0}, {"celsius": 800, "log10_per_second": {"r²SCAN+rVV10": 9.4, "HSE06-D3(BJ)": 9.6, "rev-vdW-DF2": 10.2, "RPBE": 8.9}, "spread_in_decades": 0.8}, {"celsius": 1000, "log10_per_second": {"r²SCAN+rVV10": 9.9, "HSE06-D3(BJ)": 10.1, "rev-vdW-DF2": 10.6, "RPBE": 9.5}, "spread_in_decades": 0.7}]}]}, "notes": ["The path was built on another form of the surface, to which the potential relaxed it. In DFT that lies 0.03 eV above the prepared one, whose place it takes as the reference.", "Where two minima follow each other on the path, the saddle between them wasn't located. They can differ in conformation or in bonding.", "HSE06-D3(BJ)'s values are less sure, since the program warned of the surface before the step, the saddle and the path's end (dispersion reference change)."], "states": {"about": "All of these are r²SCAN+rVV10's, unless a key names another method. An atom's number is its place in the cell, and a bonded neighbour is any atom within about 1.3 times the sum of the covalent radii, which at a saddle can be a mere contact. Energies count from the surface before the step, with any arriving gas far away. An imaginary wavenumber is from DFT's curvature along a direction that the optimiser's model gave, so its size is a lower limit. Stiff vibrations are the harmonic ones above 1300 cm⁻¹, of the atoms around the reacting bonds alone. Bader's charges are left out where their basins were doubtful, and on a slab with covalent bonds between like atoms, where their signs can mislead. Löwdin's are on another scale, and are too positive by the electrons that their orbitals miss, as their mean shows. A slab's gap and edges are those of the whole thin slab at its k-points, surface states and underside included, so they aren't the material's own. Those points omit Γ, so they can overstate even the slab's gap, and serve only to compare states. The dipole is the whole cell's, and is positive where its positive end is on top.", "in_order": [{"state": "the surface before the step", "is": "a minimum", "energy_eV": 0.0, "lengths_Å": {"H151–Si10": 3.99, "Si146–H151": 1.49}, "stiff_vibrations_per_cm": [1842, 2174, 2201, 2205, 2231], "bonded_neighbours_Å": {"Si8": "Ge24 2.34, Ge20 2.36, Ge7 2.43", "Si10": "Si26 2.33, Si9 2.34, Ge22 2.35", "Si146": "H152 1.49, H151 1.49, Si11 2.34, Si147 2.35", "H151": "Si146 1.49"}, "loewdin_charges_e": {"Si8": 0.3, "Si10": 0.24, "Si146": 0.26, "H151": -0.05, "mean of all atoms": 0.04}, "gap_eV": {"r²SCAN+rVV10": 0.78, "HSE06-D3(BJ)": 1.16}, "band_edges_from_the_vacuum_eV": {"r²SCAN+rVV10": {"highest_filled": -4.98, "lowest_empty": -4.2}, "HSE06-D3(BJ)": {"highest_filled": -5.13, "lowest_empty": -3.97}}, "dipole_e_Å": 0.14}, {"state": "the path's start", "is": "a minimum", "energy_eV": 0.18, "lengths_Å": {"H151–Si10": 3.76, "Si146–H151": 1.49}}, {"state": "the saddle", "is": "a saddle", "energy_eV": 1.08, "lengths_Å": {"H151–Si10": 1.63, "Si146–H151": 2.17}, "angles_deg": {"Si146–H151–Si10": 145}, "imaginary_wavenumber_per_cm": 628, "stiff_vibrations_per_cm": [1301, 1562, 2134, 2186, 2218], "bonded_neighbours_Å": {"Si8": "Ge24 2.34, Ge20 2.36, Ge7 2.42", "Si10": "H151 1.63, Si26 2.35, Si9 2.36, Ge22 2.39", "Si146": "H152 1.50, Si147 2.32, Si11 2.36", "H151": "Si10 1.63"}, "loewdin_charges_e": {"Si8": 0.3, "Si10": 0.09, "Si146": 0.02, "H151": -0.02, "mean of all atoms": 0.03}, "gap_eV": {"r²SCAN+rVV10": 0.46, "HSE06-D3(BJ)": 0.71}, "dipole_e_Å": -0.05}, {"state": "intermediate 1", "is": "a minimum", "energy_eV": 0.58, "lengths_Å": {"H151–Si10": 1.49, "Si146–H151": 4.1}}, {"state": "the path's end", "is": "a minimum", "energy_eV": 0.31, "lengths_Å": {"H151–Si10": 1.49, "Si146–H151": 4.91}, "stiff_vibrations_per_cm": [2144, 2150, 2207, 2219, 2254], "bonded_neighbours_Å": {"Si8": "Ge24 2.32, Ge20 2.33, Ge7 2.40", "Si10": "H151 1.49, Si26 2.35, Si9 2.45, Ge22 2.40", "Si146": "H152 1.49, Si147 2.33, Si11 2.41, Ge7 2.48", "H151": "Si10 1.49"}, "loewdin_charges_e": {"Si8": 0.31, "Si10": 0.17, "Si146": 0.23, "H151": -0.07, "mean of all atoms": 0.04}, "gap_eV": {"r²SCAN+rVV10": 0.48, "HSE06-D3(BJ)": 0.82}, "dipole_e_Å": -0.02, "other_bonds_since_the_reactants": "Ge7–Si146 formed, and Si15–H150 parted"}]}, "structures": {"about": "Positions in Å of the reacting groups and the atoms that hold them, with the vacuum along +z. The slab is periodic in its plane, so two bonded atoms may be printed a cell apart. The minima and saddles are r²SCAN+rVV10's.", "the path's start": "Ge7 8.30 3.83 15.80; Si8 10.54 3.82 14.88; Si9 1.13 7.76 14.80; Si10 3.31 7.78 15.53; Si11 8.45 7.76 15.27; Ge20 11.47 1.82 14.06; Ge22 3.73 5.76 14.22; Ge24 11.51 5.82 14.13; Si26 3.67 9.65 14.10; Si146 7.60 8.27 17.39; Si147 6.93 10.51 17.27; H151 6.35 7.53 17.71; H152 8.57 8.10 18.51", "the saddle": "Ge7 8.28 3.85 15.79; Si8 10.52 3.83 14.88; Si9 1.09 7.74 14.84; Si10 3.39 7.77 15.33; Si11 8.27 7.79 15.31; Ge20 11.46 1.83 14.06; Ge22 3.78 5.71 14.16; Ge24 11.46 5.86 14.18; Si26 3.72 9.69 14.03; Si146 6.62 8.30 16.91; Si147 6.66 10.62 16.95; H151 4.51 7.94 16.50; H152 6.97 7.89 18.31", "the path's end": "Ge7 8.42 4.05 15.42; Si8 10.74 3.87 14.83; Si9 0.55 7.76 15.61; Si10 2.98 7.77 15.33; Si11 8.50 7.51 15.32; Ge20 11.50 1.80 14.06; Ge22 3.70 5.76 14.23; Ge24 11.58 5.86 13.99; Si26 3.62 9.65 14.08; Si146 8.09 5.89 17.06; Si147 6.02 5.81 18.13; H151 3.61 7.86 16.68; H152 9.17 5.88 18.09"}, "notes_on_the_results": {"doubts": ["The program warned of the lowest product in HSE06-D3(BJ) (dispersion reference change).", "By the path's end, Si15–H150 parted too. The equation doesn't show that, and the energies include it.", "Another proposed path, which might be lower, came to nothing in DFT. The path has a hump, at which no saddle was found."]}, "run_times": ["relaxations with the learned potential PET-MAD and D3(BJ) (152 atoms): 79 s on 8 vCPUs (AMD EPYC).", "r²SCAN+rVV10 relaxation in our DFT code, with the learned potential PET-MAD choosing the steps, 22 runs (152 to 154 atoms): 106 to 650 s each on 16 vCPUs (AMD EPYC, Intel Xeon).", "r²SCAN+rVV10 single point in our DFT code, with a search for lower electronic states, 26 runs (152 atoms): 219 to 869 s each on 16 vCPUs (AMD EPYC, AMD EPYC 9755, Intel Xeon, Intel Xeon 6975P-C).", "search for the step's paths with the learned potential PET-MAD and D3(BJ) (152 atoms): 4,064 s on 16 vCPUs (AMD EPYC).", "r²SCAN+rVV10 search for saddles and their ends in our DFT code, with the learned potential PET-MAD choosing the steps (152 atoms): 10,331 s on 16 vCPUs (Intel Xeon).", "rev-vdW-DF2 single point in our DFT code, with a search for lower electronic states, 3 runs (152 atoms): 111 to 165 s each on 16 vCPUs (AMD EPYC, Intel Xeon).", "RPBE single point in our DFT code, with a search for lower electronic states, 3 runs (152 atoms): 105 to 311 s each on 16 vCPUs (AMD EPYC, Intel Xeon).", "HSE06-D3(BJ) single point in our DFT code, with a search for lower electronic states, 3 runs (152 atoms): 30 to 34 s each on one H100.", "rev-vdW-DF2 single points on 3 structures in our DFT code, with a search for lower electronic states (152 atoms): 321 s on 16 vCPUs (AMD EPYC).", "RPBE single points on 3 structures in our DFT code, with a search for lower electronic states (152 atoms): 622 s on 16 vCPUs (Intel Xeon).", "HSE06-D3(BJ) single points on 3 structures in our DFT code, with a search for lower electronic states (152 atoms): 92 s on one H100.", "r²SCAN+rVV10 force constants by finite differences in our DFT code, 5 runs (152 atoms): 1,567 to 4,928 s each on 16 vCPUs (AMD EPYC, Intel Xeon).", "search for the lowest product with the learned potential PET-MAD and D3(BJ) (152 atoms): 373 s on 16 vCPUs (Intel Xeon)."]}